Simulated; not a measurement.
{"formula": "MoSe2", "space_group": "R3m", "property": "phonon-limited carrier mobility", "of": {"carriers": "electrons"}, "method": {"name": "Iterated Boltzmann equation with all phonons and electron–phonon matrix elements in PBEsol at the structure given, dipoles and quadrupoles included, on bands that our own script fitted to HSE06's, with spin–orbit coupling in the bands but not in the permittivities", "program": "ABINIT 10.8.3, and our DFT code for HSE06's bands", "known_error": "It leaves out defects, dopants and two-phonon scattering, and in our tests on ten mobilities it gave 0.7 to 3.2 times the measured value, and typically 1.7 times. None of those ten was across layers, where GaSe's electrons got 5 to 6.5 times their measured mobility."}, "notes": ["The conductivity mass is the harmonic mean over three axes.", "Values without an axis are means over directions."], "caution": "Some of these results are doubtful; see the notes after them.", "structure": {"cell": {"a": 3.308, "c": 19.604}, "sites": [["Mo", "3a", 0, 0, 0], ["Se", "3a", 0, 0, 0.2489], ["Se", "3a", 0, 0, 0.4178]], "relaxed_in": "r²SCAN+rVV10", "starting_structure": "a calculated one from the Open Quantum Materials Database"}, "values": {"drift_mobility_300K_cm2_per_V_s": 320, "drift_mobility_by_axis_300K_cm2_per_V_s": {"a": 290, "c": 380}, "weighted_mobility_300K_cm2_per_V_s": 540, "diffusion_coefficient_300K_cm2_per_s": 8.3, "momentum_relaxation_time_300K_fs": 110, "acoustic_branches_share_of_resistance_to_nearest_5_percent": null, "conductivity_mass_300K_in_electron_masses": 0.63, "conductivity_mass_by_axis_300K_in_electron_masses": {"a": 0.67, "c": 0.56}, "density_of_states_mass_of_all_valleys_300K_in_electron_masses": 1.4, "effective_density_of_states_300K_1e19_per_cm3": 4.2, "modelled_seebeck_coefficient_at_1e18_per_cm3_300K_microvolt_per_K": -460, "modelled_highest_power_factor_300K_microwatt_per_cm_K2": 39, "electronic_permittivity": 12.0, "static_permittivity": 12.4, "highest_phonon_energy_meV": 43}, "ground_state": {"method": "r²SCAN+rVV10", "program": "our DFT code", "energy_above_hull_meV_per_atom": 0, "magnetic_order": "none"}, "notes_on_the_results": {"notes": ["The mobility isn't shown to be converged with the carriers' mesh of wavevectors.", "The power factor isn't converged with the carriers' mesh of wavevectors.", "Of the electrons, 94% lie in six valleys near k = (0.19, 0.19, 0) in the cell's reciprocal vectors and 6% in six valleys near k = (0.33, 0.33, 0.5) in the cell's reciprocal vectors (87 meV further from the gap). HSE06 can misplace one valley against another by 0.1 eV, which could change the mobility severalfold. The valleys' places and number are PBEsol's.", "The acoustic phonons (the three lowest branches) cause about 50% of the resistance, as found by a run with them alone.", "The permittivities are PBEsol's, with its gap widened by 0.53 eV, as much as HSE06 widens it between PBEsol's edges. 1/ε∞ − 1/ε₀, together with the polar phonons' energy, sets how strongly those of long wavelength scatter. At shorter wavelengths the scattering keeps more of PBEsol's own screening.", "The Seebeck coefficient and the power factor are from a model with these carriers alone, in which the conductivity is a power of the energy, fitted to the Boltzmann equation's solution. The power factor is the highest within the doping that the model covers, at about 3 × 10¹⁹ per cm³. The model leaves out scattering by dopants, screening by their carriers, and phonon drag. In our tests on 19 samples of seven crystals, within the doping that it covers, it gave 0.3 to 1.4 times the measured Seebeck coefficients, and typically 0.8 times. It gave 1.2 to 6 times four measured power factors. With a third as many wavevectors the power factor is 50% higher, so it isn't converged and is probably too high.", "With PBEsol's own bands (conductivity mass 0.65 mₑ) and electronic permittivity (13.6), the mobility would be about 0.73 times as high. With a third as many wavevectors for the carriers, the mobility is 29% higher, so the value isn't converged. That is for the mean. The coarser mesh gives 300 in the basal plane and 630 along c, so the mobility isn't converged along c. That coarser mesh, or one like it, gave the acoustic phonons' share and the values on PBEsol's own bands, which may be far off, so the share isn't among the values.", "The phonon that bends the layers is hard to interpolate, and its speed wasn't corrected, so the scattering by it may be wrong.", "The power factor's model takes all the valleys as one band. Where some lie a little further from the gap, as here, that can leave it too low, by as much as half.", "The remaining notes are on the crystal's structure and ground state.", "At its size, the gap in r²SCAN+rVV10 is typically 20 to 40% too narrow, by our tests, and can be under half the real one."]}, "run_times": {"this_property": ["ABINIT, PBEsol search for band valleys with its ground state (3 atoms, bands with spin–orbit coupling): 11 min on 32 vCPUs (AMD EPYC).", "ABINIT, PBEsol DFPT electron–phonon coupling with its ground state and iterative Boltzmann mobilities (3 atoms, 5×5×5 q-mesh, k-meshes up to 36×36×36 near the band edge, bands with spin–orbit coupling): 5.5 h on 60 vCPUs (AMD EPYC)."]}}